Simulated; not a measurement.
{"material": "amorphous SiO₂/largely crystalline HfO₂ with an oxide layer of 75% B and 25% Ce", "family": "dipole layers between amorphous silica and largely crystalline hafnia", "design": {"dopant": "B", "codopant": "Ce", "share": 25}, "added_cations_1e14_per_cm2": {"B": 5.44, "Ce": 1.81}, "method": "Learned potentials made this structure. NEP89 quenched the two films, and PET-MAD relaxed them, and then, with every mass set to 25 u, melted the middle of the stack at 5000 K, held it at 3200 K for 4.5 ps, cooled it to 1400 K in 9 ps and then to 100 K, and relaxed it. r²SCAN at 500 eV (PAW, Γ point, dipole correction) then relaxed it for up to 12 steps, towards 0.12 eV/Å. Atoms tagged 0 stayed where the potentials put them, and those tagged 2 moved as one body. The undoped stacks' and crystalline oxides' values were calculated beforehand in the DFT code, with the same PAW files. A threshold shift is the vacuum step of a blank, which is the same stack with a layer of HfO₂, less this stack's.", "check_against_measurements": "This method missed its check: for six elements, differences between mean shifts were 0.32 V off, where 0.25 was allowed and predicting no change gives 0.44. That supports a large change's direction, and not its size. The other quantities are unchecked. No measured shift was compared for B. No measured shift was compared for Ce.", "limits": "There is no silicon channel, gate metal or fixed charge, and the layer was put at the interface by hand. The potentials have no explicit long-range electrostatics. PET-MAD's energies favour large dipoles more than r²SCAN's do, so it probably exaggerates differences between layers. The slab's free faces can set its gap. The melt's height is fixed by an assumed volume for each oxide, which the added thickness mostly repeats.", "note": "This is one small glass. Its step scatters from glass to glass by 0.6 to 1.2 V, depending on the layer, so only the mean of many is a prediction. A state's shares are as the DFT code divides it among the atoms, and another division would give other shares.", "zero_of_the_shifts": "The blank only adds HfO₂ to HfO₂, which should shift nothing, yet its vacuum step lies 0.26 ± 0.05 V from that of the stack with no layer, for an unknown cause. So the zero of these shifts is unsure by about that much, and those from the blank were mostly more negative than the measured ones.", "threshold_shift_of_all_cells_V": {"mean": -0.508, "standard_error": 0.073, "cells": 122, "mean_from_the_stack_with_no_layer": -0.241}, "r2SCAN": {"vacuum_step_hafnia_less_silica_eV": -0.475, "slab_gap_eV": 0.871, "highest_filled_state_shares": {"Si": 0.0, "O": 0.95, "Hf": 0.05, "B": 0.0, "Ce": 0.0}, "lowest_empty_state_shares": {"Si": 0.0, "O": 0.04, "Hf": 0.0, "B": 0.0, "Ce": 0.95}, "threshold_shift_V": -1.547, "largest_force_left_eV_per_angstrom": 0.084, "dopants": {"B": {"effective_coordination_number": 2.94, "oxygen_bond_angstrom": 1.371, "share_of_its_oxygens_on_Si": 0.29, "share_of_its_oxygens_on_Hf": 0.65}, "Ce": {"effective_coordination_number": 4.68, "oxygen_bond_angstrom": 2.184, "share_of_its_oxygens_on_Si": 0.3, "share_of_its_oxygens_on_Hf": 0.6}}, "Si_O_Si_bridges": 42, "oxygens_on_one_Si": 12, "O_O_bonds": 0}, "structure_from_the_learned_potentials": {"cell_angstrom": [10.5, 10.5, 29.0], "elements": "Si O Si O Si O Si Si O O O Si O Si O O O Si O O O O Si O Si O O O O Si O O O O O O Si Si Si Si Si O O O O O Si O O O O O O O O O Si O O O Si Si O O O Si O Si O O Si Si O O Hf Hf O O Hf O Hf O O O O Hf Hf O Hf O Hf O O Hf O O O O O Hf O Hf O O O O Hf O O O O Hf O O Hf O O Hf Hf O O Hf O Hf Hf O Hf O O O Hf O O O Hf O O O O O O Hf Hf O B O O B O B O Ce O O O B B Ce B O O O O O O", "tags": "010100001111110111111101100110010010111010000111100000100001010011010010121221122121122112221112211121211111221211112211122212121221221222121222111111111111111111111", "positions_angstrom": [[3.743, 9.258, 7.394], [4.773, 4.468, 10.578], [0.996, 9.025, 6.552], [4.633, 1.867, 11.143], [5.669, 6.847, 7.56], [3.729, 0.395, 7.607], [1.188, 6.043, 6.233], [9.689, 3.949, 6.002], [8.026, 9.11, 12.96], [2.205, 8.07, 12.451], [8.335, 5.583, 16.146], [8.763, 1.471, 9.503], [1.3, 7.223, 10.142], [1.275, 3.968, 11.07], [6.398, 7.084, 8.985], [8.226, 6.482, 13.422], [4.549, 1.276, 13.751], [7.902, 6.737, 15.049], [0.164, 4.487, 10.016], [7.9, 0.559, 15.357], [5.153, 6.448, 12.325], [0.49, 2.753, 11.881], [3.985, 4.706, 6.354], [6.301, 6.739, 15.15], [4.843, 0.752, 12.283], [5.349, 4.508, 5.428], [6.988, 3.467, 7.262], [8.431, 2.814, 10.349], [3.759, 10.055, 12.008], [10.188, 5.199, 8.667], [9.614, 4.097, 7.629], [9.618, 0.665, 10.74], [8.946, 6.193, 8.952], [3.477, 3.138, 6.593], [1.492, 5.355, 11.972], [4.702, 2.614, 8.674], [5.75, 5.116, 11.685], [8.65, 7.725, 12.412], [4.172, 3.04, 10.159], [4.295, 1.884, 7.29], [10.469, 1.159, 12.051], [2.595, 9.152, 6.245], [4.532, 5.652, 7.605], [8.241, 4.316, 5.296], [0.747, 9.041, 8.163], [2.549, 3.306, 10.334], [1.191, 6.966, 11.755], [8.1, 7.717, 10.895], [10.255, 7.482, 12.311], [8.18, 1.117, 6.258], [0.695, 7.567, 5.886], [9.844, 1.242, 8.267], [0.072, 10.287, 6.064], [0.232, 5.026, 5.415], [1.65, 9.756, 10.455], [2.716, 5.594, 5.829], [6.854, 4.629, 6.111], [5.634, 1.477, 6.478], [7.288, 1.22, 8.669], [6.319, 3.997, 12.717], [9.772, 1.103, 6.616], [9.454, 0.75, 14.899], [5.046, 8.304, 7.057], [3.22, 8.6, 8.787], [7.181, 5.368, 10.825], [7.66, 6.586, 9.846], [6.85, 6.189, 6.621], [1.711, 8.596, 9.362], [0.929, 5.877, 7.844], [10.278, 2.436, 5.818], [2.219, 9.665, 11.958], [7.044, 1.832, 7.173], [8.131, 3.353, 17.366], [3.13, 3.132, 21.691], [1.386, 1.543, 17.286], [1.881, 6.624, 23.277], [5.984, 4.878, 23.701], [9.981, 8.963, 19.986], [3.267, 3.082, 19.496], [0.735, 4.875, 23.704], [1.882, 3.126, 23.277], [5.05, 4.276, 16.674], [8.38, 3.125, 21.692], [7.026, 1.564, 19.486], [1.185, 0.238, 12.626], [9.793, 8.374, 22.173], [7.132, 3.126, 23.278], [1.947, 8.25, 19.178], [6.772, 5.039, 17.572], [0.737, 8.375, 23.698], [4.544, 8.378, 22.173], [5.659, 10.128, 21.888], [5.756, 9.056, 13.796], [3.07, 6.56, 19.604], [9.428, 1.284, 13.323], [0.737, 1.376, 23.7], [8.378, 6.629, 21.691], [9.65, 1.353, 20.05], [10.266, 1.845, 15.86], [5.572, 8.587, 18.374], [3.178, 4.88, 23.65], [2.887, 4.965, 16.355], [0.407, 6.623, 21.888], [5.273, 2.888, 18.486], [3.953, 9.564, 17.665], [3.494, 8.468, 15.286], [8.47, 10.211, 19.535], [4.627, 1.461, 20.058], [0.409, 3.126, 21.887], [3.128, 10.126, 21.69], [2.455, 0.476, 16.038], [9.794, 4.874, 22.174], [7.21, 4.588, 19.402], [8.752, 8.055, 15.44], [9.671, 3.898, 16.105], [1.96, 1.445, 19.348], [8.429, 1.38, 23.649], [1.88, 10.125, 23.275], [1.27, 9.978, 19.838], [6.877, 9.164, 19.625], [5.262, 1.875, 16.347], [9.794, 1.377, 22.174], [5.986, 1.376, 23.703], [7.13, 6.627, 23.276], [8.536, 3.124, 19.384], [3.179, 8.376, 23.648], [4.671, 7.21, 14.143], [3.178, 1.378, 23.643], [4.186, 4.875, 19.99], [8.426, 4.878, 23.646], [4.544, 4.878, 22.174], [0.075, 3.306, 18.193], [8.429, 8.377, 23.65], [8.378, 10.128, 21.692], [2.234, 8.676, 16.992], [5.658, 3.127, 21.889], [3.129, 6.627, 21.691], [5.987, 8.379, 23.7], [2.952, 6.604, 17.503], [0.405, 10.125, 21.888], [10.232, 9.849, 15.003], [4.546, 1.376, 22.172], [7.132, 10.127, 23.279], [5.658, 6.628, 21.886], [0.454, 4.232, 19.181], [0.914, 10.156, 17.875], [8.566, 10.426, 17.543], [5.728, 1.874, 19.364], [6.437, 9.753, 16.741], [5.117, 2.944, 17.071], [6.103, 6.814, 17.849], [8.376, 3.673, 12.331], [2.831, 3.074, 17.442], [4.43, 7.958, 19.96], [1.735, 4.655, 19.388], [7.631, 10.398, 16.57], [6.712, 9.591, 12.985], [4.555, 0.027, 15.504], [10.033, 8.585, 15.537], [9.104, 3.824, 14.21], [6.375, 0.147, 12.157], [0.572, 7.946, 16.082], [3.532, 5.691, 14.702], [0.987, 4.655, 15.981], [9.91, 4.624, 19.967]]}, "structure_after_r2SCAN": {"cell_angstrom": [10.5, 10.5, 29.0], "elements": "Si O Si O Si O Si Si O O O Si O Si O O O Si O O O O Si O Si O O O O Si O O O O O O Si Si Si Si Si O O O O O Si O O O O O O O O O Si O O O Si Si O O O Si O Si O O Si Si O O Hf Hf O O Hf O Hf O O O O Hf Hf O Hf O Hf O O Hf O O O O O Hf O Hf O O O O Hf O O O O Hf O O Hf O O Hf Hf O O Hf O Hf Hf O Hf O O O Hf O O O Hf O O O O O O Hf Hf O B O O B O B O Ce O O O B B Ce B O O O O O O", "tags": "010100001111110111111101100110010010111010000111100000100001010011010010121221122121122112221112211121211111221211112211122212121221221222121222111111111111111111111", "positions_angstrom": [[3.743, 9.258, 7.394], [4.819, 4.56, 10.518], [0.996, 9.025, 6.552], [4.633, 1.979, 11.124], [5.669, 6.847, 7.56], [3.729, 0.395, 7.607], [1.188, 6.043, 6.233], [9.689, 3.949, 6.002], [8.087, 9.278, 12.849], [2.241, 8.149, 12.425], [8.346, 5.727, 16.058], [8.763, 1.508, 9.494], [1.296, 7.273, 10.149], [1.298, 4.048, 11.071], [6.398, 7.084, 8.985], [8.202, 6.666, 13.415], [4.599, 1.442, 13.71], [7.9, 6.932, 15.034], [0.176, 4.529, 10.022], [7.958, 0.763, 15.312], [5.175, 6.59, 12.246], [0.544, 2.811, 11.857], [3.985, 4.706, 6.354], [6.298, 6.974, 15.125], [4.864, 0.874, 12.261], [5.349, 4.508, 5.428], [6.988, 3.467, 7.262], [8.442, 2.883, 10.287], [3.788, 10.164, 11.991], [10.188, 5.199, 8.667], [9.614, 4.097, 7.629], [9.62, 0.743, 10.748], [8.946, 6.193, 8.952], [3.477, 3.138, 6.593], [1.502, 5.429, 11.978], [4.702, 2.614, 8.674], [5.749, 5.229, 11.659], [8.67, 7.845, 12.378], [4.183, 3.137, 10.131], [4.295, 1.884, 7.29], [10.508, 1.242, 12.033], [2.595, 9.152, 6.245], [4.532, 5.652, 7.605], [8.241, 4.316, 5.296], [0.747, 9.041, 8.163], [2.57, 3.426, 10.297], [1.205, 7.041, 11.765], [8.129, 7.778, 10.854], [10.276, 7.581, 12.302], [8.18, 1.117, 6.258], [0.695, 7.567, 5.886], [9.844, 1.242, 8.267], [0.072, 10.287, 6.064], [0.232, 5.026, 5.415], [1.689, 9.822, 10.43], [2.716, 5.594, 5.829], [6.854, 4.629, 6.111], [5.634, 1.477, 6.478], [7.288, 1.22, 8.669], [6.252, 4.115, 12.734], [9.772, 1.103, 6.616], [9.524, 0.914, 14.894], [5.046, 8.304, 7.057], [3.22, 8.6, 8.787], [7.219, 5.414, 10.859], [7.676, 6.613, 9.851], [6.85, 6.189, 6.621], [1.717, 8.631, 9.368], [0.929, 5.877, 7.844], [10.278, 2.436, 5.818], [2.255, 9.742, 11.938], [7.044, 1.832, 7.173], [8.255, 3.552, 17.331], [3.272, 3.345, 21.621], [1.49, 1.76, 17.241], [2.023, 6.837, 23.208], [6.127, 5.091, 23.631], [10.106, 9.164, 19.922], [3.408, 3.31, 19.43], [0.877, 5.088, 23.634], [2.024, 3.339, 23.207], [5.105, 4.485, 16.565], [8.522, 3.338, 21.622], [7.178, 1.779, 19.418], [1.208, 0.306, 12.598], [9.935, 8.587, 22.103], [7.274, 3.339, 23.208], [2.073, 8.479, 19.132], [6.835, 5.159, 17.596], [0.879, 8.588, 23.628], [4.686, 8.591, 22.103], [5.801, 10.341, 21.818], [5.814, 9.22, 13.699], [3.176, 6.776, 19.548], [9.473, 1.408, 13.301], [0.879, 1.59, 23.63], [8.521, 6.842, 21.621], [9.813, 1.54, 19.972], [10.337, 2.041, 15.797], [5.713, 8.753, 18.314], [3.32, 5.093, 23.58], [2.967, 5.16, 16.286], [0.55, 6.836, 21.818], [5.471, 3.163, 18.392], [4.063, 9.7, 17.578], [3.536, 8.657, 15.204], [8.598, 10.406, 19.472], [4.787, 1.712, 19.961], [0.552, 3.34, 21.817], [3.27, 10.338, 21.62], [2.545, 0.69, 15.998], [9.936, 5.087, 22.104], [7.367, 4.769, 19.405], [8.787, 8.229, 15.426], [9.734, 4.099, 16.022], [2.109, 1.664, 19.283], [8.571, 1.593, 23.579], [2.022, 10.338, 23.205], [1.39, 10.213, 19.791], [6.989, 9.383, 19.559], [5.33, 2.06, 16.3], [9.936, 1.59, 22.104], [6.128, 1.589, 23.633], [7.272, 6.84, 23.206], [8.696, 3.324, 19.35], [3.321, 8.589, 23.578], [4.694, 7.397, 14.071], [3.32, 1.591, 23.573], [4.324, 5.097, 19.897], [8.568, 5.09, 23.576], [4.686, 5.091, 22.104], [0.2, 3.519, 18.124], [8.571, 8.59, 23.58], [8.52, 10.341, 21.622], [2.305, 8.866, 16.957], [5.8, 3.34, 21.819], [3.271, 6.84, 21.621], [6.129, 8.592, 23.63], [3.038, 6.801, 17.427], [0.548, 10.338, 21.818], [10.284, 10.01, 14.982], [4.688, 1.589, 22.102], [7.274, 10.34, 23.209], [5.8, 6.842, 21.816], [0.59, 4.448, 19.106], [1.017, 10.38, 17.832], [8.669, 10.627, 17.473], [5.893, 2.122, 19.277], [6.529, 9.931, 16.689], [5.179, 3.159, 16.98], [6.311, 6.991, 17.806], [8.239, 3.565, 12.362], [2.959, 3.277, 17.38], [4.561, 8.143, 19.881], [1.871, 4.869, 19.305], [7.709, 10.591, 16.527], [6.774, 9.75, 12.899], [4.637, 0.197, 15.479], [10.075, 8.747, 15.529], [9.155, 3.967, 14.108], [6.421, 0.328, 12.094], [0.62, 8.12, 16.078], [3.577, 5.864, 14.613], [1.055, 4.825, 15.913], [10.063, 4.843, 19.907]]}, "run_times": ["melt and quench of 2 cells with the learned potential PET-MAD, 64 runs (165 atoms): 2,127 to 4,550 s each on 4 vCPUs (AMD EPYC, Intel Xeon).", "r²SCAN relaxation, 126 runs (165 atoms): 375 to 9,217 s each on 16 vCPUs (AMD EPYC, Intel Xeon).", "HSE06 single point, 3 runs (165 atoms): 893 to 955 s each on 16 vCPUs (Intel Xeon).", "r²SCAN relaxation, with no result as it passed its time limit: 21,604 s on 16 vCPUs (Intel Xeon)."]}